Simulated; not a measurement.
{"formula": "PdCr3Te8", "space_group": "R-3m", "property": "magnetic ground state among collinear orders", "method": {"name": "r²SCAN+rVV10", "program": "dft", "known_error": "On metals of V to Ni other than oxides and halides in our tests, it told rightly whether a magnet has a net moment or is an antiferromagnet in 82 of 96, made strong magnets' net moments 14% too large on average, and gave moments to 13 of 22 that have no magnetic order. Its competing phases and elements may have used any of our builds. Put on one zero, their energies agreed within 0.13 meV per atom in nine of ten, but about one magnetic run in fifty ended in another state."}, "notes": ["The moments are spins alone, and a site's is that within a sphere whose radius is about 0.4 of its atom's shortest bond.", "A label such as Te1 counts that element's sites, in the structure's order.", "The values with spin–orbit coupling rest on a further run, with no atom moved and the spins started along c. All the others leave it out.", "The polarisation is averaged over about 0.1 eV.", "Moments that are too large can reverse the polarisation's sign, as they do in iron.", "In our tests, without rVV10, r²SCAN made most magnetic metals' net moments too large, a few by over half. A weak moment can be several times too large, and even a large one may not be real."], "caution": "Some of these results are doubtful; see the notes after them.", "structure": {"cell": {"a": 7.603, "c": 19.124}, "sites": [["Pd", "3a", 0, 0, 0], ["Cr", "9e", 0.5, 0, 0], ["Te", "6c", 0, 0, 0.251], ["Te", "18h", 0.1661, 0.8339, 0.5847]], "relaxed_in": "r²SCAN+rVV10", "starting_structure": "a calculated one from the Alexandria database"}, "values": {"magnetic_order": "ferromagnetic", "kind_of_order_is_decided_in_this_method": true, "net_moment_μB_per_formula_unit": 7.84, "magnetisation_T": 0.29, "site_moments_μB": {"Pd": 0.03, "Cr": 2.95, "Te1": -0.18, "Te2": -0.12}, "spin_polarisation_at_fermi_level_percent": 17, "with_spin_orbit": {"sizes_of_spin_moments_μB": {"Cr": 2.95, "Te": 0.13}, "net_spin_moment_μB_per_formula_unit": 7.88}, "without_it_on_the_same_k_points": {"sizes_of_spin_moments_μB": {"Cr": 2.94, "Te": 0.15}, "net_spin_moment_μB_per_formula_unit": 7.56}, "list_of_orders": [{"order": "parallel spins", "energy_meV_per_magnetic_atom": 0}, {"order": "spins opposed in none of the Cr–Cr pairs at 3.81 Å and all at 6.71 Å", "energy_meV_per_magnetic_atom": 12.8}, {"order": "spins opposed in 1/3 of the Cr–Cr pairs at 3.81 Å and 1/6 at 6.71 Å", "energy_meV_per_magnetic_atom": 20}, {"order": "spins opposed in 1/3 of the Cr–Cr pairs at 3.81 Å and 1/3 at 6.71 Å", "energy_meV_per_magnetic_atom": 27}]}, "ground_state": {"method": "r²SCAN+rVV10", "program": "dft", "energy_above_hull_meV_per_atom": 43}, "notes_on_the_results": {"notes": ["By their coarse meshes of k-points, the list's energies can be several meV off.", "This is the lowest state found from nine collinear starts. The list's distances and energies, per Cr, are from rougher runs with fewer k-points, on the structure relaxed from parallel spins. With the two compared states relaxed and with the full k-points, the best other state lies 5.5 meV per Cr higher. The list leaves out further states, from +39 up."]}}